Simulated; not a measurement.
{"formula": "Y3Sc2Al3O12", "space_group": "Ia-3d", "property": "relaxed structure and ground state", "method": {"name": "PBE0", "program": "dft", "in_general": "The crystal is relaxed with density functional theory in a plane-wave PAW code, using PBE0, a hybrid functional with a quarter of exact exchange, with spin. DFT starts from a learned potential's guess (PET-MAD or PET-OMat) where that lies near the starting structure, and from the starting structure too where the guess goes far. A few collinear magnetic orders are tried wherever a moment survives, and the relaxation keeps the starting symmetry unless such an order lowers it. All this is at 0 K, for perfectly ordered crystals, without zero-point energy, spin–orbit coupling, a Hubbard U or long-range dispersion forces. Here r²SCAN relaxes each crystal first and searches its magnetic orders. PBE0 then relaxes it again on a coarser k-mesh, and its energy is corrected to the usual mesh by the change that r²SCAN shows between the two. In HSE06, where we tested it, that leaves an error of about 2 meV per atom in an insulator, and up to 20 in a metal. Where both functionals give a crystal no moments and a gap of over 0.15 eV, and r²SCAN shows that the coarser mesh displaces its structure, that is corrected in the same way."}, "structure": {"cell": {"a": 12.32}, "sites": [["Y", "24c", 0.125, 0, 0.25], ["Sc", "16a", 0, 0, 0], ["Al", "24d", 0.375, 0, 0.25], ["O", "96h", 0.0311, 0.0564, 0.6568]], "relaxed_in": "PBE0", "starting_structure": "a calculated one from the Materials Project", "before_relaxation": {"space_group": "Ia-3d", "cell": {"a": 12.447}, "sites": [["Y", "24c", 0.125, 0, 0.25], ["Sc", "16a", 0, 0, 0], ["Al", "24d", 0.375, 0, 0.25], ["O", "96h", 0.0313, 0.0565, 0.6568]]}}, "values": {"volume_Å3_per_atom": 11.69, "density_g_per_cm3": 4.47, "formation_energy_eV_per_atom": -3.575, "band_gap_eV": 6.89, "least_direct_gap_eV": 6.89, "magnetic_order": "none"}, "notes_on_the_results": {"notes": ["Relaxed Y₃Sc₂Al₃O₁₂: space group Ia-3d, 80 atoms in the primitive cell, 11.69 Å³ per atom, 4.47 g/cm³", "Neighbours: Y has 8 O (4 at 2.35 and 4 at 2.45 Å). Sc has 6 O at 2.09 Å [ScO₆ octahedron, angles 86 to 94°]. Al has 4 O at 1.77 Å [AlO₄ tetrahedron, angles 98 to 115°]. O has 1 Al at 1.77 Å, 1 Sc at 2.09 Å (Al–O–Sc 126°) and 2 Y at 2.35 and 2.45 Å. The shortest Y–Al distance is 3.08 Å, Y–Sc 3.44 Å, Sc–Al 3.44 Å, Y–Y 3.77 Å and Al–Al 3.77 Å.", "Formation energy: −3.575 eV per atom, from hcp Y (space group P6_3/mmc, ferromagnetic in the lowest state that our search found in PBE0, unlike the real metal), hcp Sc (space group P6_3/mmc, ferromagnetic in the lowest state that our search found in PBE0, unlike the real metal), fcc Al (space group Fm-3m) and O₂ molecules.", "Magnetism: no moments.", "r²SCAN had relaxed the crystal to 11.72 Å³ per atom.", "Band gap (PBE0): 6.89 eV, direct, at Γ. On this structure r²SCAN's gap is 4.98 eV, and direct."]}, "run_times": {"this_calculation": ["The learned potential PET-MAD, first guess at the structure, which DFT may not use (80 atoms): 20 s on 4 vCPUs (AMD EPYC).", "r²SCAN single point, 3 runs (80 atoms): from 16 s (4×4×4 k-mesh) to 21 s (3×3×3 k-mesh, spin-polarised) on 16 vCPUs (AMD EPYC), summing to 53 s.", "r²SCAN single point (80 atoms, 2×2×2 k-mesh): 16 s on 4 vCPUs (AMD EPYC).", "r²SCAN relaxation (80 atoms, 3×3×3 k-mesh, 5 steps): 21 s on 16 vCPUs (AMD EPYC).", "PBE0 relaxation (80 atoms, 2×2×2 k-mesh, 4 steps): 2.4 min on 32 vCPUs (Intel Xeon).", "r²SCAN single point with band energies, 2 runs (80 atoms, 3×3×3 k-mesh): 15 s (bands at 2 k-points) and 19 s (bands at 8 k-points) on 16 vCPUs (AMD EPYC).", "PBE0 single point (80 atoms, 2×2×2 k-mesh): 30 s on 32 vCPUs (Intel Xeon).", "Together these used 2.1 vCPU-hours."]}}